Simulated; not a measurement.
{"formula": "Na2InCrSe4", "space_group": "P2/m", "property": "effective masses", "method": {"name": "r²SCAN without spin–orbit coupling or phonons, as the bare bands' conductivity masses, averaged over each edge's carriers at 300 K", "program": "The DFT code and BoltzTraP2 26.3.1", "known_error": "We have no test on magnets, whose masses depend strongly on the functional."}, "notes": ["A carrier's mass is the harmonic mean over directions.", "The distance to the next band is the least at one k-point, among the states within 0.1 eV of the edge.", "Spin–orbit coupling on its heavy atoms can change the masses markedly.", "The moments are held in their order, which a real crystal may have lost at 300 K. Another order, even of nearly the same energy, can halve or double a heavy mass.", "The remaining notes are on the crystal's structure and ground state.", "r²SCAN can choose the wrong magnetic order, or give one to a crystal that really has none."], "caution": "The crystal's structure or ground state is in some doubt; see the notes after the results.", "values": {"electron_mass_mₑ": 0.84, "electron_masses_by_direction_mₑ": {"along b": 0.52, "at 11° from a": 0.91, "at 11° from the normal to the ab plane": 1.8}, "electron_density_of_states_mass_mₑ": 1.0, "effective_density_of_conduction_states_at_300_K_per_cm3": 2.6e+19, "distance_to_the_next_conduction_band_of_its_spin_eV": 0.35, "hole_mass_mₑ": 0.84, "hole_masses_by_direction_mₑ": {"along b": 0.3, "at 16° from a": 7.2, "at 16° from the normal to the ab plane": 13}, "hole_density_of_states_mass_mₑ": 2.5, "effective_density_of_valence_states_at_300_K_per_cm3": 9.6e+19, "distance_to_the_next_valence_band_of_its_spin_eV": 0.02}, "structure": {"cell": {"a": 6.743, "b": 3.883, "c": 7.228, "beta": 108.13}, "sites": [["Na", "1a", 0, 0, 0], ["Na", "1e", 0.5, 0.5, 0], ["In", "1f", 0, 0.5, 0.5], ["Cr", "1g", 0.5, 0, 0.5], ["Se", "2m", 0.2549, 0, 0.7161], ["Se", "2n", 0.2799, 0.5, 0.293]], "relaxed_in": "r²SCAN", "starting_structure": "a calculated one from the Alexandria database"}, "ground_state": {"method": "r²SCAN", "program": "dft", "energy_above_hull_meV_per_atom": 21, "magnetic_order": "antiferromagnetic"}, "notes_on_the_results": {"notes": ["The magnetic cell is twice as large as the crystal's primitive cell. That folds the bands, so the next band can be the same one, brought from another wavevector.", "The remaining notes are on the crystal's structure and ground state.", "Without a U, the gap in r²SCAN of a compound with moments on an open d shell can be several times too narrow."]}, "run_times": {"this_property": ["r²SCAN single point with band energies, 7 runs (16 atoms, 120 k-points, spin-polarised): from 34 s (bands at 46 k-points) to 2.6 min (bands at 320 k-points) on 16 vCPUs (Intel Xeon), summing to 12 min.", "BoltzTraP2, band interpolation and Boltzmann transport (16 atoms, 20 bands, 812 irreducible k-points): 33 s on 4 vCPUs (Intel Xeon).", "Together these used 3.1 vCPU-hours."]}}